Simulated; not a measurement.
{"material": "Ca₀.₅Pb₀.₅SnO₃/SrZrO₃ on PrScO₃(001)", "family": "junctions of perovskite oxides", "design": {"substrate": "PrScO3", "face": "001", "first": "Ca0.5Pb0.5SnO3", "second": "SrZrO3"}, "junction": "Ca₀.₅Pb₀.₅SnO₃/SrZrO₃ on PrScO₃(001)", "structure": "perovskite", "substrate": "PrScO₃", "face": "(001)", "method": {"program": "dft", "version": "0.2.0 for most permittivities and relaxations of superlattices", "settings": "PAW at 520 eV. Each layer is relaxed in r²SCAN as a strained bulk crystal. Its band edges are those of a dielectric-dependent hybrid, which is PBE0 with its share of exact exchange set once to the inverse of the layer's electronic permittivity in r²SCAN. r²SCAN adds the shifts from a finer k-mesh and from spin–orbit coupling. The potentials at the atoms of an r²SCAN superlattice line up the two layers, whose middles are held while the interfaces relax, and the barriers are the mean of its two interfaces'."}, "check_against_measurements": {"summary": "The barrier for holes was compared with five measured junctions (Schafranek et al., 2011; Treske et al., 2015; Baniecki et al., 2017; Kim et al., 2019; Hoffmann et al., 2026), which are too few for a verdict. Two of the five are photoemission values that their authors think 0.3 and 0.4 eV too small, and two more junctions were left out since laboratories disagree. Its mean error was 0.58 eV in a value, more than the measured values' mean size of 0.34 eV, and 0.43 eV in a change between two junctions, which beats predicting no change (0.73 eV) only through one of the five. Two barriers calculated as 1.1 eV were measured as 0.16 and 0.30 eV, and one calculated as −0.54 eV as 0.15 eV. HSE06, which hadn't been chosen beforehand, did better on the same five, with 0.37 eV in a value and 0.16 eV in a change. The barrier for electrons did worse than predicting no change, with a mean error of 1.2 eV on six junctions, whose values were derived from valence offsets and gaps, or from tunnelling fits that their authors call underestimates (Kim et al., 2017 and 2019; Cho et al., 2021). Alloys and the gaps are unchecked.", "properties": {"barrier for holes": {"bar": "missed, with too few cases, an error in a change of 0.43 eV, against a bar of 0.35 and 0.73 for predicting no change, and an error in a value of 0.58 eV, against a bar of 0.17", "least_change_taken_as_resolved": "0.75 eV"}}, "failed": {"barrier for electrons": "an error in a change of 0.83 eV, against a bar of 0.13 and 0.27 for predicting no change"}}, "warnings": "An alloy is one small ordered cell, the interfaces are undoped, and the atoms don't vibrate. Whether a layer could be grown, or would relax its strain, separate or take another structure, is untested. Each bulk layer keeps a centre of inversion, so a ferroelectric is calculated unpolarised. The superlattice's free planes can polarise. In five junctions with a titanate, barring their moves in the plane changed the r²SCAN line-up by up to 0.05 eV. Relaxed in the DFT code's r²SCAN, eleven alloys' lattice constants lay from 0.1% below to 0.8% above the interpolated ones, so an alloy's strains can be out by that much. Two B cations in equal amounts are in rock-salt order, whose gap may be far from a random alloy's. The layers share an AO plane at one interface and a BO₂ plane at the other, and the barriers are the mean of the two. Those planes leave no charge even where the cations' valences differ, so any electron gas is left out.", "definitions": "The barrier for electrons is the second layer's conduction edge less the first's, and that for holes is the first's valence edge less the second's. Of the four methods, the last is the result, and the only one that the check against measurements speaks of. The substrate only sets the lattice in the plane. Strain is positive under tension, against a lattice that in an alloy is interpolated linearly between calculated ones.", "barriers_from_the_first_layer_into_the_second_eV": {"r²SCAN": {"electrons": 1.156, "holes": 0.845}, "HSE06": {"electrons": 1.307, "holes": 1.059}, "dielectric-dependent hybrid": {"electrons": 1.393, "holes": 1.181}, "that hybrid with spin–orbit coupling": {"electrons": 1.398, "holes": 1.176}}, "calculated_alignment": "straddling (type I)", "layers": [{"material": "Ca₀.₅Pb₀.₅SnO₃", "is_an_ordered_model_of_an_alloy": true, "strains_along_the_cell_vectors_in_the_plane_percent": [0.56, 0.56], "principal_strains_in_the_plane_percent": [0.56, 0.56], "strain_along_the_growth_percent": -0.42, "mean_bonds_A": {"Sn–O": 2.07}, "mean_B_O_B_angles_degrees": {"in the plane": 153.5, "across the plane": 151.2}, "electronic_permittivity_r2scan": 4.73, "share_of_exact_exchange": 0.212, "orbitals_of_the_edges_r2scan": {"valence": {"O 2s": 0.005, "O 2p": 0.723, "Sn 5p": 0.007, "Pb 6s": 0.257, "Pb 6p": 0.005}, "conduction": {"O 2s": 0.14, "O 2p": 0.284, "Sn 5s": 0.498, "Ca 4s": 0.023, "Pb 6s": 0.05}}, "gap_eV": {"r²SCAN": 2.255, "HSE06": 2.91, "dielectric-dependent hybrid": 3.322, "that hybrid with spin–orbit coupling": 3.302}, "structure_before_relaxing_A": {"symbols": ["O", "O", "O", "O", "O", "O", "O", "O", "O", "O", "O", "O", "Sn", "Sn", "Sn", "Sn", "Ca", "Pb", "Ca", "Pb"], "cell": [[5.708, 0.0, 0.0], [0.0, 5.708, 0.0], [0.0, 0.0, 7.999969]], "positions": [[1.2843, 1.5697, -0.200001], [4.1383, 1.2843, 0.200001], [1.5697, 4.4237, -0.200001], [4.4237, 4.1383, 0.200001], [0.285397, 0.0, 1.999992], [2.568603, 2.854, 1.999992], [1.2843, 1.5697, 4.199986], [4.1383, 1.2843, 3.799983], [1.5697, 4.4237, 4.199986], [4.4237, 4.1383, 3.799983], [-0.285397, 0.0, 5.999977], [3.139397, 2.854, 5.999977], [0.0, 0.0, 0.0], [2.854, 2.854, 0.0], [0.0, 0.0, 3.999985], [2.854, 2.854, 3.999985], [2.854, 0.0, 1.999992], [0.0, 2.854, 1.999992], [2.854, 0.0, 5.999977], [0.0, 2.854, 5.999977]]}, "structure_after_relaxing_A": {"symbols": ["O", "O", "O", "O", "O", "O", "O", "O", "O", "O", "O", "O", "Sn", "Sn", "Sn", "Sn", "Ca", "Pb", "Ca", "Pb"], "cell": [[5.708, 0.0, 0.0], [0.0, 5.708, 0.0], [0.0, 0.0, 7.993407]], "positions": [[1.254408, 1.592603, 7.636687], [4.028933, 1.185288, 0.388613], [1.679067, 4.522712, 7.604793], [4.453592, 4.115397, 0.35672], [0.547818, 0.015286, 1.998352], [2.429658, 3.076027, 1.998352], [1.254408, 1.592603, 4.353423], [4.028933, 1.185288, 3.60809], [1.679067, 4.522712, 4.385317], [4.453592, 4.115397, 3.639984], [5.160182, -0.015286, 5.995055], [3.278342, 2.631973, 5.995055], [-0.0, 0.0, -0.0], [2.854, 2.854, -0.0], [-0.0, 0.0, 3.996703], [2.854, 2.854, 3.996703], [2.910882, -0.22836, 1.998352], [-0.067399, 2.728324, 1.998352], [2.797118, 0.22836, 5.995055], [0.067399, 2.979676, 5.995055]]}}, {"material": "SrZrO₃", "is_an_ordered_model_of_an_alloy": false, "strains_along_the_cell_vectors_in_the_plane_percent": [-1.79, -1.79], "principal_strains_in_the_plane_percent": [-1.79, -1.79], "strain_along_the_growth_percent": 1.28, "mean_bonds_A": {"Zr–O": 2.088}, "mean_B_O_B_angles_degrees": {"in the plane": 153.5, "across the plane": 158.8}, "electronic_permittivity_r2scan": 4.25, "share_of_exact_exchange": 0.235, "orbitals_of_the_edges_r2scan": {"valence": {"O 2p": 0.977, "Zr 4p": 0.005, "Sr 5s": 0.009}, "conduction": {"O 2p": 0.026, "Zr 4d": 0.973}}, "gap_eV": {"r²SCAN": 4.257, "HSE06": 5.275, "dielectric-dependent hybrid": 5.896, "that hybrid with spin–orbit coupling": 5.876}, "structure_before_relaxing_A": {"symbols": ["O", "O", "O", "O", "O", "O", "O", "O", "O", "O", "O", "O", "Zr", "Zr", "Zr", "Zr", "Sr", "Sr", "Sr", "Sr"], "cell": [[5.708, 0.0, 0.0], [0.0, 5.708, 0.0], [0.0, 0.0, 8.309537]], "positions": [[1.2843, 1.5697, -0.207723], [4.1383, 1.2843, 0.207723], [1.5697, 4.4237, -0.207723], [4.4237, 4.1383, 0.207723], [0.285421, 0.0, 2.077384], [2.568579, 2.854, 2.077384], [1.2843, 1.5697, 4.362492], [4.1383, 1.2843, 3.947045], [1.5697, 4.4237, 4.362492], [4.4237, 4.1383, 3.947045], [-0.285421, 0.0, 6.232152], [3.139421, 2.854, 6.232152], [0.0, 0.0, 0.0], [2.854, 2.854, 0.0], [0.0, 0.0, 4.154768], [2.854, 2.854, 4.154768], [2.854, 0.0, 2.077384], [0.0, 2.854, 2.077384], [2.854, 0.0, 6.232152], [0.0, 2.854, 6.232152]]}, "structure_after_relaxing_A": {"symbols": ["O", "O", "O", "O", "O", "O", "O", "O", "O", "O", "O", "O", "Zr", "Zr", "Zr", "Zr", "Sr", "Sr", "Sr", "Sr"], "cell": [[5.708, 0.0, 0.0], [0.0, 5.708, 0.0], [0.0, 0.0, 8.3252]], "positions": [[1.163362, 1.690881, 8.031573], [4.017362, 1.163119, 0.293627], [1.690638, 4.544881, 8.031573], [4.544638, 4.017119, 0.293627], [0.378951, 0.093075, 2.0813], [2.475049, 2.947075, 2.0813], [1.163362, 1.690881, 4.456226], [4.017362, 1.163119, 3.868973], [1.690638, 4.544881, 4.456226], [4.544638, 4.017119, 3.868973], [5.329049, -0.093075, 6.2439], [3.232951, 2.760925, 6.2439], [0.0, 0.0, -0.0], [2.854, 2.854, -0.0], [0.0, 0.0, 4.1626], [2.854, 2.854, 4.1626], [2.879237, -0.167969, 2.0813], [-0.025237, 2.686031, 2.0813], [2.828763, 0.167969, 6.2439], [0.025237, 3.021969, 6.2439]]}}], "superlattice": {"thicknesses_A": {"Ca₀.₅Pb₀.₅SnO₃": 22.0, "SrZrO₃": 27.1}, "atoms_held": [1, 3, 6, 8, 11, 14, 17, 20, 23, 26, 29, 31, 34, 36, 39, 42, 45, 48, 51, 53, 56, 59, 63, 66, 70, 73, 76, 79, 82, 85, 89, 92, 95, 98, 102, 105, 108, 111, 115, 118], "structure_before_relaxing_A": {"symbols": ["O", "O", "O", "O", "O", "O", "O", "O", "O", "O", "O", "O", "O", "O", "O", "O", "O", "O", "O", "O", "O", "O", "O", "O", "O", "O", "O", "O", "O", "O", "O", "O", "O", "Sn", "Sn", "Sn", "Sn", "Sn", "Sn", "Sn", "Sn", "Sn", "Sn", "Sn", "Ca", "Ca", "Ca", "Pb", "Pb", "Pb", "Ca", "Ca", "Pb", "Pb", "Pb", "O", "O", "O", "O", "O", "O", "O", "O", "O", "O", "O", "O", "O", "O", "O", "O", "O", "O", "O", "O", "O", "O", "O", "O", "O", "O", "O", "O", "O", "O", "O", "O", "O", "O", "O", "O", "O", "O", "O", "Zr", "Zr", "Zr", "Zr", "Zr", "Zr", "Zr", "Zr", "Zr", "Zr", "Zr", "Zr", "Zr", "Sr", "Sr", "Sr", "Sr", "Sr", "Sr", "Sr", "Sr", "Sr", "Sr", "Sr", "Sr", "Sr"], "cell": [[5.708, 0.0, 0.0], [0.0, 5.708, 0.0], [0.0, 0.0, 49.038769]], "positions": [[1.254408, 1.592603, 48.682049], [1.254408, 1.592603, 7.636687], [1.254408, 1.592603, 15.630094], [4.028933, 1.185288, 8.38202], [4.028933, 1.185288, 16.375427], [1.679067, 4.522712, 48.650155], [1.679067, 4.522712, 7.604793], [1.679067, 4.522712, 15.5982], [4.453592, 4.115397, 8.350127], [4.453592, 4.115397, 16.343534], [0.547818, 0.015286, 1.998352], [0.547818, 0.015286, 9.991759], [0.547818, 0.015286, 17.985166], [2.429658, 3.076027, 1.998352], [2.429658, 3.076027, 9.991759], [2.429658, 3.076027, 17.985166], [1.254408, 1.592603, 4.353423], [1.254408, 1.592603, 12.34683], [1.254408, 1.592603, 20.340237], [4.028933, 1.185288, 3.60809], [4.028933, 1.185288, 11.601497], [4.028933, 1.185288, 19.594904], [1.679067, 4.522712, 4.385317], [1.679067, 4.522712, 12.378724], [1.679067, 4.522712, 20.372131], [4.453592, 4.115397, 3.639984], [4.453592, 4.115397, 11.633391], [4.453592, 4.115397, 19.626798], [5.160182, 5.692714, 5.995055], [5.160182, 5.692714, 13.988462], [3.278342, 2.631973, 5.995055], [3.278342, 2.631973, 13.988462], [3.278342, 2.631973, 21.981869], [0.0, 0.0, 0.0], [0.0, 0.0, 7.993407], [0.0, 0.0, 15.986814], [2.854, 2.854, 7.993407], [2.854, 2.854, 15.986814], [0.0, 0.0, 3.996703], [0.0, 0.0, 11.99011], [0.0, 0.0, 19.983517], [2.854, 2.854, 3.996703], [2.854, 2.854, 11.99011], [2.854, 2.854, 19.983517], [2.910882, 5.47964, 1.998352], [2.910882, 5.47964, 9.991759], [2.910882, 5.47964, 17.985166], [5.640601, 2.728324, 1.998352], [5.640601, 2.728324, 9.991759], [5.640601, 2.728324, 17.985166], [2.797118, 0.22836, 5.995055], [2.797118, 0.22836, 13.988462], [0.067399, 2.979676, 5.995055], [0.067399, 2.979676, 13.988462], [0.067399, 2.979676, 21.981869], [1.163362, 1.690881, 23.769542], [1.163362, 1.690881, 32.094742], [1.163362, 1.690881, 40.419942], [4.017362, 1.163119, 24.356796], [4.017362, 1.163119, 32.681996], [4.017362, 1.163119, 41.007196], [4.017362, 1.163119, 0.293627], [1.690638, 4.544881, 23.769542], [1.690638, 4.544881, 32.094742], [1.690638, 4.544881, 40.419942], [4.544638, 4.017119, 24.356796], [4.544638, 4.017119, 32.681996], [4.544638, 4.017119, 41.007196], [4.544638, 4.017119, 0.293627], [0.378951, 0.093075, 26.144469], [0.378951, 0.093075, 34.469669], [0.378951, 0.093075, 42.794869], [2.475049, 2.947075, 26.144469], [2.475049, 2.947075, 34.469669], [2.475049, 2.947075, 42.794869], [1.163362, 1.690881, 28.519395], [1.163362, 1.690881, 36.844595], [1.163362, 1.690881, 45.169795], [4.017362, 1.163119, 27.932142], [4.017362, 1.163119, 36.257342], [4.017362, 1.163119, 44.582542], [1.690638, 4.544881, 28.519395], [1.690638, 4.544881, 36.844595], [1.690638, 4.544881, 45.169795], [4.544638, 4.017119, 27.932142], [4.544638, 4.017119, 36.257342], [4.544638, 4.017119, 44.582542], [5.329049, 5.614925, 21.981869], [5.329049, 5.614925, 30.307069], [5.329049, 5.614925, 38.632269], [5.329049, 5.614925, 46.957469], [3.232951, 2.760925, 30.307069], [3.232951, 2.760925, 38.632269], [3.232951, 2.760925, 46.957469], [0.0, 0.0, 24.063169], [0.0, 0.0, 32.388369], [0.0, 0.0, 40.713569], [2.854, 2.854, 24.063169], [2.854, 2.854, 32.388369], [2.854, 2.854, 40.713569], [2.854, 2.854, 0.0], [0.0, 0.0, 28.225769], [0.0, 0.0, 36.550969], [0.0, 0.0, 44.876169], [2.854, 2.854, 28.225769], [2.854, 2.854, 36.550969], [2.854, 2.854, 44.876169], [2.879237, 5.540031, 26.144469], [2.879237, 5.540031, 34.469669], [2.879237, 5.540031, 42.794869], [5.682763, 2.686031, 26.144469], [5.682763, 2.686031, 34.469669], [5.682763, 2.686031, 42.794869], [2.828763, 0.167969, 21.981869], [2.828763, 0.167969, 30.307069], [2.828763, 0.167969, 38.632269], [2.828763, 0.167969, 46.957469], [0.025237, 3.021969, 30.307069], [0.025237, 3.021969, 38.632269], [0.025237, 3.021969, 46.957469]]}, "structure_after_relaxing_A": {"symbols": ["O", "O", "O", "O", "O", "O", "O", "O", "O", "O", "O", "O", "O", "O", "O", "O", "O", "O", "O", "O", "O", "O", "O", "O", "O", "O", "O", "O", "O", "O", "O", "O", "O", "Sn", "Sn", "Sn", "Sn", "Sn", "Sn", "Sn", "Sn", "Sn", "Sn", "Sn", "Ca", "Ca", "Ca", "Pb", "Pb", "Pb", "Ca", "Ca", "Pb", "Pb", "Pb", "O", "O", "O", "O", "O", "O", "O", "O", "O", "O", "O", "O", "O", "O", "O", "O", "O", "O", "O", "O", "O", "O", "O", "O", "O", "O", "O", "O", "O", "O", "O", "O", "O", "O", "O", "O", "O", "O", "O", "Zr", "Zr", "Zr", "Zr", "Zr", "Zr", "Zr", "Zr", "Zr", "Zr", "Zr", "Zr", "Zr", "Sr", "Sr", "Sr", "Sr", "Sr", "Sr", "Sr", "Sr", "Sr", "Sr", "Sr", "Sr", "Sr"], "cell": [[5.708, 0.0, 0.0], [0.0, 5.708, 0.0], [0.0, 0.0, 49.038769]], "positions": [[1.196011, 1.600366, 48.668541], [1.254408, 1.592603, 7.636687], [1.246989, 1.599598, 15.628937], [4.028933, 1.185288, 8.38202], [4.023717, 1.179683, 16.368487], [1.597382, 4.459735, 48.666225], [1.679067, 4.522712, 7.604793], [1.683557, 4.529227, 15.60289], [4.453592, 4.115397, 8.350127], [4.456364, 4.113187, 16.338997], [0.545867, 0.005751, 1.993279], [0.547818, 0.015286, 9.991759], [0.537225, 0.027459, 17.972862], [2.468034, 3.054524, 2.013616], [2.429658, 3.076027, 9.991759], [2.429395, 3.05773, 17.970713], [1.251057, 1.603889, 4.346815], [1.254408, 1.592603, 12.34683], [1.230785, 1.603649, 20.318145], [4.034996, 1.18627, 3.603943], [4.028933, 1.185288, 11.601497], [4.015461, 1.178249, 19.618957], [1.692942, 4.539665, 4.385952], [1.679067, 4.522712, 12.378724], [1.61421, 4.469598, 20.296592], [4.466129, 4.114962, 3.626742], [4.453592, 4.115397, 11.633391], [4.41332, 4.137087, 19.634578], [5.161432, 5.692853, 5.993576], [5.160182, 5.692714, 13.988462], [3.281895, 2.63264, 5.995895], [3.278342, 2.631973, 13.988462], [3.20773, 2.767021, 21.998083], [-0.005173, -0.007544, -0.025932], [0.0, 0.0, 7.993407], [-0.003512, 0.003134, 15.980498], [2.854, 2.854, 7.993407], [2.856448, 2.851966, 15.981397], [0.005367, 0.004992, 3.992396], [0.0, 0.0, 11.99011], [-0.006024, -0.00687, 19.965501], [2.859521, 2.858835, 4.001826], [2.854, 2.854, 11.99011], [2.842885, 2.846133, 19.973749], [2.907965, 5.479429, 2.02365], [2.910882, 5.47964, 9.991759], [2.902847, 5.472395, 17.967884], [5.655355, 2.74057, 1.968117], [5.640601, 2.728324, 9.991759], [5.65151, 2.737657, 17.992706], [2.798728, 0.230011, 5.999372], [2.797118, 0.22836, 13.988462], [0.070465, 2.982166, 5.990927], [0.067399, 2.979676, 13.988462], [0.05658, 2.920512, 22.018141], [1.163295, 1.707188, 23.837973], [1.163362, 1.690881, 32.094742], [1.161523, 1.688973, 40.422317], [4.03474, 1.191267, 24.379893], [4.017362, 1.163119, 32.681996], [4.014612, 1.159688, 41.006082], [4.016024, 1.127343, 0.325708], [1.723848, 4.587003, 23.839712], [1.690638, 4.544881, 32.094742], [1.689812, 4.54371, 40.419454], [4.518224, 4.057562, 24.434366], [4.544638, 4.017119, 32.681996], [4.54448, 4.013439, 41.005575], [4.481539, 4.074316, 0.226655], [0.378824, 0.102881, 26.157096], [0.378951, 0.093075, 34.469669], [0.373527, 0.085131, 42.798985], [2.471945, 2.940498, 26.160744], [2.475049, 2.947075, 34.469669], [2.474183, 2.9467, 42.791474], [1.166887, 1.690373, 28.532988], [1.163362, 1.690881, 36.844595], [1.159496, 1.686447, 45.155076], [4.021917, 1.169188, 27.945141], [4.017362, 1.163119, 36.257342], [4.012875, 1.157095, 44.568658], [1.690031, 4.545419, 28.528176], [1.690638, 4.544881, 36.844595], [1.679511, 4.530528, 45.169917], [4.543744, 4.020883, 27.943943], [4.544638, 4.017119, 36.257342], [4.539212, 4.012959, 44.59068], [5.333066, 5.715492, 21.997042], [5.326919, 5.614656, 30.312393], [5.329049, 5.614925, 38.632269], [5.312223, 5.633952, 46.959744], [3.236058, 2.762271, 30.313364], [3.232951, 2.760925, 38.632269], [3.240635, 2.736704, 46.949247], [-5.4e-05, -0.014499, 24.082621], [0.0, 0.0, 32.388369], [-0.001994, -0.00213, 40.715172], [2.861741, 2.863518, 24.09869], [2.854, 2.854, 32.388369], [2.853239, 2.852163, 40.711089], [2.830207, 2.827232, -0.039559], [0.000559, 0.001355, 28.234862], [0.0, 0.0, 36.550969], [-0.006561, -0.001476, 44.882544], [2.8554, 2.857008, 28.238615], [2.854, 2.854, 36.550969], [2.85119, 2.843034, 44.866896], [2.879765, 5.550021, 26.156285], [2.879237, 5.540031, 34.469669], [2.87359, 5.535119, 42.791573], [5.685258, 2.67955, 26.167506], [5.682763, 2.686031, 34.469669], [5.681125, 2.683785, 42.796567], [2.824929, 0.145754, 21.986857], [2.829393, 0.17032, 30.312093], [2.828763, 0.167969, 38.632269], [2.81457, 0.138279, 46.961786], [0.02499, 3.024033, 30.312993], [0.025237, 3.021969, 38.632269], [0.025259, 3.025566, 46.942217]]}}, "run_times": ["r²SCAN relaxation of a strained layer in the DFT code, 4 runs (20 atoms): 60 to 76 s each on 16 vCPUs (AMD EPYC, Intel Xeon).", "r²SCAN bands and permittivity of a strained layer in the DFT code, 2 runs (20 atoms): 104 to 163 s each on 16 vCPUs (Intel Xeon).", "r²SCAN, HSE06, dielectric-dependent hybrid and spin–orbit levels of a strained layer in the DFT code, 2 runs (20 atoms): 104 to 246 s each on 16 vCPUs (AMD EPYC).", "r²SCAN relaxation of the superlattice (120 atoms): 232 s on 16 vCPUs (AMD EPYC)."]}